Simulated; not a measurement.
{"formula": "CsPN2", "space_group": "C2/c", "property": "Bader charges", "method": {"name": "r²SCAN, with Bader's analysis of the density", "program": "our DFT code", "known_error": "In our tests on over 100 crystals, our DFT code's and VASP's mean charges of an element differed by 0.01 e in the median, and by about 0.3 e at most, in perchlorates, where our DFT code's match a calculation with all the electrons."}, "notes": ["A Bader charge is not an oxidation state: in a salt it's usually smaller, and in an alloy it also counts how the atoms share the space.", "Our own script averages the atoms' charges, and gives any maximum of the density on a bond between two like atoms of a non-metal or metalloid to those atoms.", "The remaining notes are on the crystal's structure and ground state.", "The gap in r²SCAN is typically 20 to 30% too narrow, by our tests."], "structure": {"cell": {"a": 6.617, "b": 11.176, "c": 4.541, "beta": 109.17}, "sites": [["Cs", "4e", 0, 0.1555, 0.25], ["P", "4e", 0, 0.5011, 0.25], ["N", "8f", 0.1391, 0.4239, 0.0682]], "relaxed_in": "r²SCAN", "starting_structure": "a calculated one from the Open Quantum Materials Database"}, "values": {"mean_charges_e": {"Cs": 0.86, "P": 3.48, "N": -2.17}, "mean_basin_volumes_Å3": {"Cs": 36.1, "P": 3.9, "N": 19.6}}, "ground_state": {"method": "r²SCAN", "program": "our DFT code", "energy_above_hull_meV_per_atom": 0, "magnetic_order": "none"}, "run_times": {"this_property": ["Our DFT code, r²SCAN single point with Bader charges (8 atoms, 288 k-points): 15 s on 4 vCPUs (AMD EPYC)."]}}